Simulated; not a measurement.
{"formula": "La6Au2O", "space_group": "P2_1/c", "property": "Bader charges", "method": {"name": "r²SCAN, with Bader's analysis of the density", "program": "our DFT code", "known_error": "In our tests on over 100 crystals, our DFT code's and VASP's mean charges of an element differed by 0.01 e in the median, and by about 0.3 e at most, in perchlorates, where our DFT code's match a calculation with all the electrons."}, "notes": ["Sites are numbered by element in the order of the structure's list, and are given only where an element's atoms differ by 0.05 e or more.", "A Bader charge is not an oxidation state: in a salt it's usually smaller, and in an alloy it also counts how the atoms share the space.", "Our own script averages the atoms' charges, and gives any maximum of the density on a bond between two like atoms of a non-metal or metalloid to those atoms.", "Electrons between the atoms, as in an electride, count as an atom's unless the density has a maximum there.", "The values leave out spin–orbit coupling."], "caution": "The crystal's structure or ground state is in some doubt; see the notes after the results.", "structure": {"cell": {"a": 6.805, "b": 7.432, "c": 12.465, "beta": 122.43}, "sites": [["La", "4e", 0.1168, 0.2018, 0.4421], ["La", "4e", 0.2618, 0.6772, 0.4441], ["La", "4e", 0.3717, 0.0237, 0.2376], ["Au", "4e", 0.1737, 0.1023, 0.7412], ["O", "2a", 0, 0, 0]], "relaxed_in": "r²SCAN", "starting_structure": "a calculated one from the Alexandria database"}, "values": {"mean_charges_e": {"La": 0.95, "Au": -2.06, "O": -1.45}, "charges_of_unlike_sites_e": {"La1": 0.89, "La2": 0.98, "La3": 0.99}, "mean_basin_volumes_Å3": {"La": 29.7, "Au": 36.1, "O": 13.6}, "electrons_outside_the_atoms_per_formula_unit": 0.16}, "ground_state": {"method": "r²SCAN", "program": "our DFT code", "energy_above_hull_meV_per_atom": 36, "magnetic_order": "ferromagnetic", "kind_of_order_is_decided_in_this_method": false}, "notes_on_the_results": {"notes": ["The density has maxima away from the nuclei, whose 0.16 electrons per formula unit belong to no atom.", "The remaining notes are on the crystal's structure and ground state.", "The magnetic order is undecided, since a rougher run with opposed spins, which are slight within the atomic spheres, ended near or below parallel spins and wasn't followed up. DFT often gives a metal weak moments that the real one lacks, so this one's may not be real."]}, "run_times": {"this_property": ["Our DFT code, r²SCAN single point with Bader charges, 2 runs (18 atoms, 180 k-points, spin-polarised): 2.6 to 5.2 min each on 16 vCPUs (AMD EPYC)."]}}